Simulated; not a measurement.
{"formula": "FeI2F2", "space_group": "Cmmm", "property": "band gap", "method": {"name": "HSE06, without phonons or spin–orbit coupling", "program": "dft", "known_error": "In our tests HSE06 left no gap in two magnets that are measured to have one of about 1 eV or more."}, "notes": ["The calculation keeps the crystal's symmetry, so it could miss a gap that needs orbitals or charges to order, or atoms to pair.", "The remaining notes are on the crystal's structure and ground state.", "r²SCAN+U+rVV10 can choose the wrong magnetic order, or give one to a crystal that really has none."], "caution": "The crystal's structure or ground state is in some doubt; see the notes after the results.", "values": {"band_gap_eV": 0.0, "sizes_of_the_largest_moments_within_atomic_spheres_μB": {"Fe": 3.69, "I": 0.18, "F": 0.14}}, "structure": {"cell": {"a": 6.517, "b": 8.27, "c": 4.103}, "sites": [["Fe", "2a", 0, 0, 0], ["I", "4j", 0, 0.2464, 0.5], ["F", "4g", 0.2765, 0, 0]], "relaxed_in": "r²SCAN+U+rVV10 (U = 2.5 eV on Fe)", "starting_structure": "a calculated one from the Open Quantum Materials Database"}, "ground_state": {"method": "r²SCAN+U+rVV10", "program": "dft", "energy_above_hull_meV_per_atom": 315, "band_gap_eV": 0.0, "band_gap_with_spin_orbit_eV": 0.0, "magnetic_order": "antiferromagnetic", "kind_of_order_is_decided_in_this_method": false}, "notes_on_the_results": {"notes": ["The remaining notes are on the crystal's structure and ground state.", "The crystal's relaxation began in space group Immm with 10 atoms in the primitive cell, and ended within 0.03 Å of the higher symmetry of space group Cmmm.", "The magnetic order is undecided, since the states that were compared may fill their orbitals differently.", "An earlier run with moments ended about 12 meV per atom below the ground state that is given, in a state of the electrons that the final runs didn't find again. So the crystal's energy is probably too high by about that, and the differences between its magnetic orders are in doubt.", "The crystal comes out as a metal with its U, which suits insulators: a U favours moments, and an order of charges or orbitals that would open a gap can be missed."]}, "run_times": {"this_property": ["HSE06 single point with band energies, 2 runs (10 atoms, 72 k-points, bands at 9 k-points, spin-polarised): 81 s to 2.1 min each on 16 vCPUs (Intel Xeon).", "PBEsol+U single point, 2 runs (10 atoms, 18 k-points, spin-polarised): 8 to 11 s each on 4 vCPUs (Intel Xeon).", "PBEsol+U search for the lowest filling of the orbitals (10 atoms, 18 k-points, spin-polarised, light settings): 15 s on 4 vCPUs (Intel Xeon).", "Together these used 58 vCPU-minutes."]}}